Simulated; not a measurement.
{"material": "amorphous Zn₅₃Sn₃₈Ga₉ oxide", "family": "amorphous oxide semiconductors", "design": {"base": "Zn", "second": "Sn", "second_percent": 38, "third": "Ga", "third_percent": 9, "fourth": null, "fourth_percent": 0}, "nominal_atomic_percent": {"Ga": 3.71, "O": 58.76, "Sn": 15.67, "Zn": 21.86}, "method": "One cell of this glass, which learned potentials quenched from the melt and DFT then relaxed. One cell's values scatter about the glass's. Springs kept the hot anions from pairing. So fast a quench leaves more disorder than a real glass has, and the composition may really crystallise or unmix. VASP then calculated the cells in r²SCAN+rVV10 at one k-point, without spin. A cell counts as relaxed if no force is over 0.15 eV/Å. A learned potential proposes how the ions follow a strain or a field, and directions in which it slides are pinned. That can leave one cell's modulus a fifth too high. The moduli are Voigt's averages, an upper bound. Neighbours are counted within 1.32 times the cation's usual distance to its three nearest anions, and their means are over the cations. The mean bond length averages each kind of bond's median. The formation energy is from the elements' crystals and molecules, whose runs had their own cutoff and k-meshes, with no correction. The electrons' responses are plain r²SCAN's. ε∞ is from our DFT code, by perturbation theory on a 3×3×3 mesh, with the cells as VASP had relaxed them. The ions' part of κ is VASP's, with Born charges from a finite field at one k-point. The spectrum is VASP's, of independent electrons on a 3×3×3 mesh, with the empty bands raised by HSE06's shift. Tauc's line is fitted where α is 30,000 to 200,000 per cm, and no gap is given where it ends well below the cells' lowest transitions. The index is at 633 nm, from our DFT code's ε∞, with that spectrum's dispersion.", "check_against_measurements": {"summary": "Against measurements on dense films and bulk glasses of oxides and oxynitrides, this method's mean error, and its root-mean-square error in a change, were: density 1% low and 5% (45 cases); Young's modulus 18% low and 21% (29 cases); index 1% high and 3% (34 cases); dielectric constant κ 3% low and 37% (76 cases); Tauc gap 13% low and 23% (31 cases, and 1 with no value). Over amorphous materials of all sorts, they were 1% high and 2% for 50 bond lengths, and 1% high and 13% for 53 coordination numbers. No formation energy or thermal conductivity was compared. Those cases had ε∞ from VASP's finite field at one k-point, so the index and κ with our DFT code's ε∞ haven't been compared with measurements.", "properties": {"density": {"bar": "met", "least_change_taken_as_resolved": "12%"}, "Young's modulus": {"bar": "missed, with an error in a change of 21% (23% among films), against a bar of 11% and 64% for predicting no change", "least_change_taken_as_resolved": "26%"}, "refractive index": {"bar": "missed, with an error in a change of 4.1% among films, against a bar of 3.5% and 19% for predicting no change", "least_change_taken_as_resolved": "7%"}, "dielectric constant κ": {"bar": "missed, with an error in a change of 37% (45% among films), against a bar of 15% and 90% for predicting no change", "least_change_taken_as_resolved": "57%"}, "mean bond length": {"bar": "missed, with an error in a change of 2.7% among films, against a bar of 2% and 22% for predicting no change", "least_change_taken_as_resolved": "4%"}, "mean coordination number": {"bar": "missed, with an error in a change of 13% (15% among films), against a bar of 10% and 69% for predicting no change", "least_change_taken_as_resolved": "17%"}}}, "atoms_in_the_cell": {"Ga": 4, "O": 60, "Sn": 16, "Zn": 22}, "density_g_per_cm3": 6.152, "youngs_modulus_gpa": 110.138, "mean_coordination": 5.143, "mean_bond_length_angstrom": 2.027, "formation_energy_ev_per_atom": -1.715, "static_dielectric_constant": 17.262, "refractive_index": 2.087, "bulk_modulus_gpa": 105.415, "shear_modulus_gpa": 41.534, "electronic_dielectric_constant": 4.166, "hse06_gap_between_levels_at_gamma_ev": 2.652, "failures": [], "structure_from_the_learned_potential": {"cubic_cell_side_angstrom": 10.778, "positions_angstrom": {"Ga": [[7.145, 7.113, 5.536], [3.901, 8.357, 0.176], [1.12, 3.764, 2.675], [5.326, 1.608, 6.242]], "O": [[7.121, 2.706, 7.87], [2.342, 10.346, 3.518], [8.25, 7.024, 9.347], [8.789, 2.226, 5.408], [3.702, 4.605, 4.884], [7.918, 10.557, 9.01], [1.497, 3.84, 7.642], [9.102, 7.142, 5.941], [6.03, 6.676, 4.025], [4.105, 10.127, 0.889], [6.009, 3.078, 5.352], [9.447, 4.721, 6.93], [4.292, 4.31, 8.263], [5.273, 4.44, 2.637], [6.475, 0.19, 6.031], [10.37, 7.651, 0.619], [3.701, 9.334, 6.209], [10.655, 4.837, 1.727], [5.417, 9.608, 3.37], [0.681, 3.136, 10.229], [7.584, 1.049, 3.198], [6.032, 4.504, 10.334], [0.6, 4.031, 4.457], [10.412, 2.347, 2.555], [10.015, 10.127, 3.264], [2.812, 8.779, 9.344], [2.301, 5.304, 2.38], [3.07, 7.514, 3.871], [0.411, 7.486, 8.383], [2.126, 7.916, 0.976], [0.052, 9.97, 9.396], [6.3, 8.327, 6.707], [10.074, 1.692, 8.221], [6.485, 1.682, 10.39], [7.668, 6.755, 1.65], [8.463, 4.645, 4.327], [3.949, 2.971, 10.676], [2.426, 1.285, 9.765], [3.892, 1.368, 5.094], [9.243, 10.103, 6.194], [9.433, 1.456, 0.166], [7.061, 9.427, 1.019], [4.476, 1.696, 7.858], [8.842, 3.821, 9.647], [6.679, 5.555, 6.546], [4.701, 7.439, 1.735], [7.875, 3.611, 1.812], [5.1, 10.014, 8.72], [0.905, 8.986, 5.666], [0.806, 1.192, 4.959], [5.054, 7.449, 9.738], [2.475, 5.553, 9.788], [3.613, 6.748, 7.072], [1.154, 6.071, 6.111], [7.832, 8.579, 4.227], [10.592, 7.023, 3.678], [1.288, 0.326, 1.043], [1.755, 0.19, 7.366], [4.925, 1.723, 2.094], [2.276, 2.31, 2.52]], "Sn": [[5.452, 2.894, 9.121], [8.29, 1.73, 9.328], [4.545, 8.289, 7.933], [6.54, 8.12, 2.549], [2.464, 3.555, 9.384], [0.709, 0.654, 2.968], [9.896, 8.749, 4.67], [10.244, 5.537, 5.126], [0.97, 8.366, 10.117], [0.788, 6.619, 1.921], [7.685, 3.819, 6.217], [4.071, 5.931, 3.244], [0.408, 1.056, 10.07], [8.655, 2.684, 3.407], [3.24, 1.243, 0.995], [2.398, 0.035, 5.492]], "Zn": [[7.98, 0.125, 4.782], [4.458, 2.859, 3.805], [7.483, 9.859, 7.347], [2.033, 4.214, 5.787], [9.677, 3.518, 0.639], [7.656, 5.352, 9.876], [5.371, 9.551, 5.263], [5.968, 3.21, 1.188], [1.852, 6.134, 7.995], [10.406, 3.688, 8.351], [2.336, 7.594, 5.607], [10.263, 1.205, 6.341], [3.357, 0.14, 8.497], [9.41, 6.751, 7.9], [0.369, 9.531, 7.481], [4.744, 5.125, 6.485], [8.442, 7.948, 0.264], [6.189, 0.251, 2.152], [6.35, 10.256, 10.165], [4.465, 5.645, 9.85], [3.555, 9.081, 2.778], [7.179, 5.248, 2.757]]}}, "structure_relaxed_by_dft": {"cubic_cell_side_angstrom": 10.73, "positions_angstrom": {"Ga": [[7.123, 7.068, 5.478], [3.893, 8.356, 0.151], [1.12, 3.733, 2.643], [5.282, 1.615, 6.26]], "O": [[7.082, 2.687, 7.844], [2.401, 10.305, 3.445], [8.192, 7.067, 9.293], [8.801, 2.23, 5.427], [3.679, 4.543, 4.863], [7.838, 10.496, 9.043], [1.475, 3.793, 7.631], [9.068, 7.113, 5.907], [5.979, 6.619, 3.971], [4.246, 10.161, 0.685], [6.012, 3.037, 5.314], [9.402, 4.716, 6.911], [4.252, 4.341, 8.254], [5.259, 4.383, 2.622], [6.423, 0.185, 6.061], [10.323, 7.601, 0.604], [3.68, 9.264, 6.131], [10.586, 4.836, 1.739], [5.381, 9.532, 3.318], [0.673, 3.141, 10.235], [7.635, 1.012, 3.249], [5.996, 4.525, 10.338], [0.594, 3.995, 4.434], [10.39, 2.318, 2.526], [10.051, 9.976, 3.119], [2.791, 8.754, 9.271], [2.312, 5.251, 2.3], [2.995, 7.393, 3.843], [0.394, 7.464, 8.338], [2.126, 7.951, 1.0], [0.026, 9.936, 9.352], [6.269, 8.274, 6.65], [10.021, 1.705, 8.215], [6.433, 1.702, 10.366], [7.594, 6.661, 1.51], [8.428, 4.629, 4.311], [3.937, 2.978, 10.662], [2.411, 1.32, 9.695], [3.844, 1.372, 5.109], [9.211, 10.037, 6.187], [9.39, 1.445, 0.194], [7.07, 9.395, 1.017], [4.431, 1.747, 7.871], [8.757, 3.846, 9.629], [6.634, 5.529, 6.51], [4.658, 7.41, 1.706], [7.85, 3.567, 1.809], [5.083, 9.995, 8.582], [0.902, 8.947, 5.594], [0.795, 1.15, 4.886], [5.049, 7.439, 9.677], [2.424, 5.551, 9.793], [3.576, 6.709, 7.042], [1.153, 6.017, 6.097], [7.802, 8.454, 4.143], [10.555, 6.987, 3.654], [1.335, 0.271, 0.991], [1.702, 0.202, 7.305], [4.931, 1.679, 2.123], [2.281, 2.277, 2.476]], "Sn": [[5.439, 2.952, 9.101], [8.236, 1.714, 9.319], [4.521, 8.249, 7.866], [6.524, 8.05, 2.487], [2.448, 3.547, 9.366], [0.73, 0.615, 2.9], [9.828, 8.721, 4.616], [10.209, 5.518, 5.103], [0.961, 8.349, 10.071], [0.803, 6.598, 1.912], [7.656, 3.811, 6.212], [4.053, 5.85, 3.222], [0.407, 1.058, 10.026], [8.659, 2.683, 3.404], [3.274, 1.236, 0.977], [2.378, 10.728, 5.438]], "Zn": [[7.984, 0.3, 4.951], [4.44, 2.807, 3.795], [7.397, 9.769, 7.394], [2.018, 4.147, 5.78], [9.631, 3.53, 0.636], [7.626, 5.446, 10.039], [5.376, 9.515, 5.205], [5.958, 3.165, 1.198], [1.83, 6.104, 7.973], [10.332, 3.718, 8.366], [2.315, 7.546, 5.594], [10.329, 1.238, 6.366], [3.32, 0.15, 8.435], [9.343, 6.706, 7.867], [0.322, 9.456, 7.424], [4.705, 5.108, 6.46], [8.417, 8.056, 0.216], [6.233, 0.244, 2.202], [6.182, 10.277, 10.168], [4.424, 5.653, 9.874], [3.521, 8.933, 2.789], [7.155, 5.209, 2.732]]}}, "run_times": ["melt and quench on the learned potential PET-MAD-S 1.6, 2 runs (102 atoms): 6,760 to 7,100 s each on 4 vCPUs (Intel Xeon).", "r²SCAN response to a field in our DFT code, 4 runs (99 to 102 atoms): 28 to 34 s each on one H100."]}